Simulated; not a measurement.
{"material": "amorphous SiO₂/largely crystalline HfO₂ with an oxide layer of 75% Ti and 25% Li", "family": "dipole layers between amorphous silica and largely crystalline hafnia", "design": {"dopant": "Li", "codopant": "Ti", "share": 75}, "added_cations_1e14_per_cm2": {"Li": 1.81, "Ti": 5.44}, "method": "Learned potentials made this structure. NEP89 quenched the two films, and PET-MAD relaxed them, and then, with every mass set to 25 u, melted the middle of the stack at 5000 K, held it at 3200 K for 4.5 ps, cooled it to 1400 K in 9 ps and then to 100 K, and relaxed it. r²SCAN at 500 eV (PAW, Γ point, dipole correction) then relaxed it for up to 12 steps, towards 0.12 eV/Å. Atoms tagged 0 stayed where the potentials put them, and those tagged 2 moved as one body. The undoped stacks' and crystalline oxides' values were calculated beforehand in the DFT code, with the same PAW files. A threshold shift is the vacuum step of a blank, which is the same stack with a layer of HfO₂, less this stack's.", "check_against_measurements": "This method missed its check: for six elements, differences between mean shifts were 0.32 V off, where 0.25 was allowed and predicting no change gives 0.44. That supports a large change's direction, and not its size. The other quantities are unchecked. No measured shift was compared for Li. Measured with Ti alone, in other stacks: about +0.25 V for 1 nm of its oxide (Maeng et al., Applied Physics Letters 96, 082905, 2010).", "limits": "There is no silicon channel, gate metal or fixed charge, and the layer was put at the interface by hand. The potentials have no explicit long-range electrostatics. PET-MAD's energies favour large dipoles more than r²SCAN's do, so it probably exaggerates differences between layers. The slab's free faces can set its gap. The melt's height is fixed by an assumed volume for each oxide, which the added thickness mostly repeats.", "note": "This is one small glass. Its step scatters from glass to glass by 0.6 to 1.2 V, depending on the layer, so only the mean of many is a prediction. A state's shares are as the DFT code divides it among the atoms, and another division would give other shares.", "zero_of_the_shifts": "The blank only adds HfO₂ to HfO₂, which should shift nothing, yet its vacuum step lies 0.26 ± 0.05 V from that of the stack with no layer, for an unknown cause. So the zero of these shifts is unsure by about that much, and those from the blank were mostly more negative than the measured ones.", "threshold_shift_of_all_cells_V": {"mean": -0.454, "standard_error": 0.077, "cells": 128, "mean_from_the_stack_with_no_layer": -0.189}, "r2SCAN": {"vacuum_step_hafnia_less_silica_eV": -0.711, "slab_gap_eV": 2.715, "highest_filled_state_shares": {"Si": 0.0, "O": 0.95, "Hf": 0.05, "Ti": 0.0, "Li": 0.0}, "lowest_empty_state_shares": {"Si": 0.0, "O": 0.21, "Hf": 0.05, "Ti": 0.74, "Li": 0.0}, "threshold_shift_V": -1.122, "largest_force_left_eV_per_angstrom": 0.089, "dopants": {"Li": {"effective_coordination_number": 3.68, "oxygen_bond_angstrom": 1.991, "share_of_its_oxygens_on_Si": 0.38, "share_of_its_oxygens_on_Hf": 0.5}, "Ti": {"effective_coordination_number": 4.4, "oxygen_bond_angstrom": 1.873, "share_of_its_oxygens_on_Si": 0.3, "share_of_its_oxygens_on_Hf": 0.61}}, "Si_O_Si_bridges": 42, "oxygens_on_one_Si": 12, "O_O_bonds": 0}, "structure_from_the_learned_potentials": {"cell_angstrom": [10.5, 10.5, 29.0], "elements": "Si O O O O Si O Si O O O O O O O O Si O O O O Si Si O Si Si Si Si O O O O O O O O O Si O O O Si Si O O O Si O Si Si Si Si O O Si O O O O O O O Si Si O O Si Si O Si O O Hf O O O Hf O O Hf O Hf Hf Hf O O O Hf Hf Hf O O O O O O O O O O O Hf O Hf Hf O O O Hf Hf O Hf O Hf O O O O O Hf Hf O O O O O Hf O O O O Hf Hf O Hf O O O O O O O Hf Hf Ti Ti O Ti O Ti Ti O O O Li Ti O O Li O O O O O O", "tags": "111110011001101000000000011101110111111111001001100110110110101100000001212111111121211212121212122122221121111111212222212221112212211122221222111111111111111111111", "positions_angstrom": [[2.656, 10.397, 11.36], [6.202, 4.094, 11.517], [7.351, 10.303, 12.845], [2.271, 9.0, 12.093], [4.024, 10.482, 10.522], [8.188, 0.898, 6.946], [1.486, 5.811, 5.298], [2.542, 1.108, 14.19], [10.263, 7.605, 11.745], [5.612, 6.841, 7.294], [10.018, 4.666, 8.557], [8.181, 3.427, 9.898], [9.341, 4.388, 14.786], [2.063, 1.444, 7.918], [8.612, 9.306, 10.599], [3.98, 1.221, 5.969], [5.26, 0.381, 6.54], [0.76, 6.857, 7.613], [5.217, 0.581, 8.14], [10.128, 4.132, 6.05], [8.543, 2.496, 7.273], [6.962, 6.324, 8.093], [1.515, 7.2, 6.207], [6.756, 0.891, 6.134], [4.861, 9.972, 9.248], [0.98, 4.522, 11.243], [9.414, 2.416, 10.264], [6.873, 1.056, 13.82], [9.312, 0.175, 5.972], [3.618, 0.406, 17.756], [8.314, 5.739, 11.224], [2.386, 4.041, 11.865], [3.102, 7.544, 6.42], [9.964, 10.103, 12.732], [1.327, 0.266, 14.845], [2.696, 0.966, 12.572], [6.23, 9.4, 9.856], [8.681, 2.947, 15.117], [1.483, 0.17, 10.266], [10.171, 1.608, 9.086], [6.512, 5.481, 9.392], [5.843, 3.686, 13.03], [1.259, 4.335, 6.011], [4.125, 8.691, 8.555], [1.374, 5.502, 9.994], [7.865, 5.227, 7.227], [2.407, 1.551, 6.287], [6.349, 7.475, 14.702], [9.406, 6.328, 12.255], [0.943, 5.465, 8.434], [9.067, 4.085, 7.306], [7.708, 9.173, 9.259], [5.804, 2.07, 13.152], [0.387, 9.993, 7.837], [8.652, 10.368, 11.826], [8.221, 1.971, 13.928], [1.448, 0.438, 5.591], [8.7, 1.36, 11.239], [6.85, 4.474, 14.011], [7.754, 7.709, 8.526], [0.138, 3.195, 10.943], [8.077, 10.421, 8.292], [7.326, 4.667, 10.521], [2.818, 4.03, 13.408], [0.643, 8.482, 5.654], [5.111, 9.277, 6.215], [0.287, 9.986, 6.214], [4.492, 8.036, 7.098], [2.027, 2.975, 5.554], [0.948, 0.635, 8.838], [1.867, 4.512, 7.514], [2.162, 2.749, 14.257], [8.621, 9.761, 22.164], [7.592, 2.979, 16.28], [4.74, 9.754, 23.65], [6.572, 4.064, 18.844], [10.361, 1.003, 19.622], [5.859, 8.594, 17.449], [6.481, 0.978, 17.924], [10.102, 7.726, 16.167], [8.643, 6.365, 16.282], [4.852, 8.089, 19.596], [0.786, 1.0, 23.261], [10.488, 0.433, 16.331], [7.506, 1.012, 21.881], [8.943, 6.189, 20.005], [9.204, 9.501, 15.781], [6.037, 1.007, 23.274], [7.726, 5.923, 18.206], [3.378, 6.245, 22.17], [0.987, 2.776, 19.573], [1.931, 9.747, 23.688], [6.077, 6.473, 19.278], [4.74, 6.249, 23.652], [9.115, 4.362, 18.07], [1.932, 6.244, 23.689], [1.552, 3.379, 17.02], [7.185, 6.261, 23.702], [1.935, 2.746, 23.688], [3.588, 6.842, 16.138], [4.79, 4.504, 21.686], [0.788, 7.998, 23.265], [4.786, 1.002, 21.689], [0.787, 4.497, 23.264], [0.776, 4.212, 15.502], [3.386, 4.87, 18.062], [4.743, 2.756, 23.643], [4.447, 2.615, 16.924], [7.722, 2.587, 18.209], [10.173, 8.02, 19.54], [0.915, 6.22, 19.128], [2.797, 2.406, 18.186], [2.068, 5.157, 14.254], [10.376, 4.477, 19.613], [10.033, 1.012, 21.677], [3.727, 2.956, 19.895], [10.037, 8.006, 21.681], [4.79, 7.997, 21.692], [9.99, 9.761, 23.635], [6.037, 4.507, 23.276], [8.623, 6.26, 22.17], [6.312, 9.402, 19.895], [7.508, 8.009, 21.884], [7.186, 2.758, 23.696], [7.183, 9.758, 23.694], [8.93, 9.768, 19.973], [4.776, 4.705, 19.588], [8.64, 7.934, 18.152], [2.259, 0.997, 21.873], [9.991, 6.255, 23.643], [8.894, 2.617, 19.99], [8.621, 2.761, 22.166], [3.376, 9.748, 22.171], [9.114, 0.876, 17.956], [7.437, 9.725, 18.426], [1.245, 0.776, 17.958], [10.035, 4.509, 21.68], [2.264, 7.996, 21.88], [7.508, 4.514, 21.886], [2.26, 4.497, 21.875], [0.984, 6.05, 16.461], [9.994, 2.757, 23.637], [6.039, 8.004, 23.279], [3.376, 2.749, 22.166], [0.623, 8.72, 12.856], [2.377, 9.669, 18.631], [3.502, 9.675, 20.05], [4.944, 0.992, 16.54], [0.097, 5.237, 12.395], [2.422, 6.329, 17.751], [7.499, 5.97, 14.849], [3.676, 6.334, 20.131], [0.941, 9.682, 19.893], [3.164, 8.012, 18.258], [7.404, 9.176, 14.642], [5.328, 7.292, 16.231], [0.67, 8.632, 17.611], [6.417, 0.386, 15.204], [2.254, 6.846, 14.871], [8.656, 6.774, 13.617], [4.388, 4.19, 13.478], [6.301, 5.807, 16.601], [0.72, 7.916, 14.477], [10.09, 2.264, 15.656], [3.864, 0.756, 15.0]]}, "structure_after_r2SCAN": {"cell_angstrom": [10.5, 10.5, 29.0], "elements": "Si O O O O Si O Si O O O O O O O O Si O O O O Si Si O Si Si Si Si O O O O O O O O O Si O O O Si Si O O O Si O Si Si Si Si O O Si O O O O O O O Si Si O O Si Si O Si O O Hf O O O Hf O O Hf O Hf Hf Hf O O O Hf Hf Hf O O O O O O O O O O O Hf O Hf Hf O O O Hf Hf O Hf O Hf O O O O O Hf Hf O O O O O Hf O O O O Hf Hf O Hf O O O O O O O Hf Hf Ti Ti O Ti O Ti Ti O O O Li Ti O O Li O O O O O O", "tags": "111110011001101000000000011101110111111111001001100110110110101100000001212111111121211212121212122122221121111111212222212221112212211122221222111111111111111111111", "positions_angstrom": [[2.701, 10.428, 11.368], [6.335, 4.146, 11.593], [7.597, 10.281, 12.934], [2.393, 8.983, 12.034], [4.045, 10.54, 10.498], [8.188, 0.898, 6.946], [1.486, 5.811, 5.298], [2.782, 1.154, 14.252], [10.415, 7.542, 11.722], [5.612, 6.841, 7.294], [10.018, 4.666, 8.557], [8.284, 3.425, 9.983], [9.626, 4.341, 14.884], [2.063, 1.444, 7.918], [8.66, 9.311, 10.598], [3.98, 1.221, 5.969], [5.26, 0.381, 6.54], [0.76, 6.857, 7.613], [5.217, 0.581, 8.14], [10.128, 4.132, 6.05], [8.543, 2.496, 7.273], [6.962, 6.324, 8.093], [1.515, 7.2, 6.207], [6.756, 0.891, 6.134], [4.861, 9.972, 9.248], [1.126, 4.492, 11.23], [9.525, 2.415, 10.303], [7.193, 1.055, 13.909], [9.312, 0.175, 5.972], [4.013, 0.449, 17.797], [8.428, 5.772, 11.226], [2.554, 4.074, 11.857], [3.102, 7.544, 6.42], [10.172, 10.034, 12.704], [1.652, 0.264, 14.981], [2.832, 0.935, 12.627], [6.238, 9.398, 9.854], [9.044, 2.878, 15.267], [1.507, 0.216, 10.283], [10.164, 1.597, 9.065], [6.589, 5.472, 9.416], [6.057, 3.685, 13.106], [1.259, 4.335, 6.011], [4.125, 8.691, 8.555], [1.432, 5.496, 9.976], [7.865, 5.227, 7.227], [2.407, 1.551, 6.287], [6.694, 7.449, 14.85], [9.556, 6.28, 12.258], [0.943, 5.465, 8.434], [9.067, 4.085, 7.306], [7.723, 9.176, 9.272], [6.166, 2.076, 13.199], [0.387, 9.993, 7.837], [8.832, 10.338, 11.847], [8.568, 1.915, 14.074], [1.448, 0.438, 5.591], [8.884, 1.354, 11.32], [7.039, 4.491, 14.097], [7.754, 7.709, 8.526], [0.332, 3.146, 10.884], [8.077, 10.421, 8.292], [7.429, 4.692, 10.557], [2.985, 4.035, 13.404], [0.643, 8.482, 5.654], [5.111, 9.277, 6.215], [0.287, 9.986, 6.214], [4.492, 8.036, 7.098], [2.027, 2.975, 5.554], [0.948, 0.635, 8.838], [1.867, 4.512, 7.514], [2.293, 2.772, 14.249], [9.089, 9.78, 22.281], [7.935, 2.966, 16.41], [5.208, 9.773, 23.767], [7.01, 4.069, 18.988], [10.787, 1.048, 19.743], [6.275, 8.549, 17.576], [6.877, 0.971, 18.025], [10.447, 7.746, 16.253], [9.014, 6.362, 16.368], [5.273, 8.09, 19.707], [1.254, 1.019, 23.378], [10.87, 0.357, 16.504], [7.974, 1.031, 21.998], [9.369, 6.2, 20.116], [9.516, 9.507, 15.877], [6.506, 1.026, 23.391], [8.151, 5.922, 18.318], [3.846, 6.264, 22.287], [1.419, 2.843, 19.668], [2.399, 9.766, 23.805], [6.499, 6.477, 19.376], [5.208, 6.268, 23.768], [9.546, 4.37, 18.162], [2.401, 6.264, 23.805], [2.007, 3.42, 17.048], [7.654, 6.28, 23.819], [2.404, 2.765, 23.804], [3.946, 6.826, 16.226], [5.258, 4.524, 21.803], [1.257, 8.017, 23.382], [5.255, 1.021, 21.806], [1.256, 4.517, 23.381], [1.082, 4.225, 15.607], [3.782, 4.891, 18.199], [5.212, 2.776, 23.76], [4.875, 2.69, 17.067], [8.114, 2.572, 18.331], [10.595, 8.058, 19.658], [1.313, 6.284, 19.198], [3.19, 2.463, 18.292], [2.288, 5.189, 14.265], [10.79, 4.52, 19.717], [10.501, 1.031, 21.794], [4.154, 2.975, 20.001], [10.506, 8.025, 21.798], [5.259, 8.016, 21.809], [10.459, 9.78, 23.752], [6.505, 4.526, 23.393], [9.092, 6.28, 22.286], [6.75, 9.384, 20.01], [7.977, 8.028, 22.001], [7.654, 2.778, 23.813], [7.651, 9.778, 23.81], [9.366, 9.779, 20.086], [5.21, 4.718, 19.71], [9.076, 7.928, 18.254], [2.728, 1.016, 21.99], [10.46, 6.275, 23.76], [9.338, 2.645, 20.103], [9.09, 2.781, 22.282], [3.844, 9.767, 22.288], [9.511, 0.868, 18.104], [7.841, 9.723, 18.532], [1.664, 0.849, 18.11], [10.503, 4.528, 21.797], [2.732, 8.015, 21.997], [7.976, 4.533, 22.002], [2.728, 4.516, 21.992], [1.352, 6.09, 16.547], [10.462, 2.776, 23.754], [6.507, 8.024, 23.396], [3.844, 2.768, 22.283], [0.795, 8.629, 12.849], [2.806, 9.711, 18.737], [3.953, 9.71, 20.133], [5.302, 1.078, 16.599], [0.21, 5.152, 12.384], [2.824, 6.336, 17.805], [7.828, 5.904, 14.966], [4.126, 6.355, 20.254], [1.378, 9.692, 19.989], [3.537, 8.028, 18.363], [7.708, 9.18, 14.786], [5.712, 7.251, 16.371], [1.016, 8.808, 17.61], [6.71, 0.394, 15.289], [2.584, 6.866, 14.933], [8.889, 6.709, 13.66], [4.558, 4.069, 13.52], [6.677, 5.766, 16.73], [0.972, 7.893, 14.503], [10.44, 2.24, 15.857], [4.155, 0.986, 15.039]]}, "run_times": ["melt and quench of 2 cells with the learned potential PET-MAD, 64 runs (165 atoms): 2,270 to 5,485 s each on 4 vCPUs (AMD EPYC, Intel Xeon).", "r²SCAN relaxation, 128 runs (165 atoms): 124 to 843 s each on 16 vCPUs (AMD EPYC, Intel Xeon).", "HSE06 single point, 4 runs (165 atoms): 485 to 1,230 s each on 16 vCPUs (AMD EPYC, Intel Xeon)."]}